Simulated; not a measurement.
{"formula": "K3Ga2As2", "space_group": "Immm", "property": "plasma frequency and Fermi velocity", "method": {"name": "r²SCAN+rVV10", "program": "The DFT code and BoltzTraP2 26.3.1", "known_error": "In our tests on 28 metals, its plasma frequencies missed the measured ones by 13% in the median and were mostly too high, most of all in the magnets Fe and FeSn, at 1.7 and 2.6 times the measured."}, "notes": ["BoltzTraP2 interpolated the bands from 507 irreducible k-points. The sums over the Fermi surface are at 300 K, without spin–orbit coupling. The plasma frequency is Drude's, unscreened. All electrons are taken to have one mean free path λ, which isn't calculated. Correlations that make electrons heavier are left out."], "caution": "Some of these results are doubtful; see the notes after them.", "values": {"plasma_frequency_eV": 1.64, "rms_fermi_velocity_1e5_m_per_s": 3.36, "resistivity_times_mean_free_path_1e-16_ohm_m2": 65.9, "lowest_plasma_frequency_eV": 0.28, "highest_plasma_frequency_eV": 2.14, "resistivity_times_mean_free_path_along_best_axis_1e-16_ohm_m2": 42.1, "resistivity_times_mean_free_path_along_worst_axis_1e-16_ohm_m2": null}, "structure": {"cell": {"a": 4.029, "b": 5.257, "c": 19.169}, "sites": [["K", "2a", 0, 0, 0], ["K", "4j", 0.5, 0, 0.186], ["Ga", "4i", 0, 0, 0.4375], ["As", "4j", 0.5, 0, 0.3655]], "relaxed_in": "r²SCAN+rVV10", "starting_structure": "a calculated one from the Alexandria database"}, "ground_state": {"method": "r²SCAN+rVV10", "program": "dft", "energy_above_hull_meV_per_atom": 0, "magnetic_order": "none"}, "notes_on_the_results": {"notes": ["The plasma frequency is 2.14 eV along a, 1.83 along b and 0.28 along c, with a root mean square of 1.64. On their own k-mesh, these sums have 0.26 states per eV and atom at the Fermi level.", "The resistivity times λ is 42.1 × 10⁻¹⁶ Ω m² along b, 47.1 along a and 1800 along c, with a harmonic mean of 65.9. A product of over 999 isn't given as a value, since it is only rough, and the k-mesh's noise can make it far too low."]}, "run_times": {"this_property": ["r²SCAN+rVV10 single point with band energies, 5 runs (7 atoms, 200 k-points): from 6 s to 10 s (both of those: bands at 320 k-points) on 16 vCPUs, summing to 39 s.", "BoltzTraP2, band interpolation and Boltzmann transport, 3 runs (7 atoms): from 2 s (2 bands, 73 irreducible k-points) to 3 s (1 band, 507 irreducible k-points) on 4 vCPUs (AMD EPYC), summing to 7 s.", "Together these used 11 vCPU-minutes."]}}